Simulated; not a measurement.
{"formula": "V", "space_group": "Im-3m", "property": "a calculation that gave no result", "of": "relaxed structure and ground state", "method": {"name": "B3LYP", "program": "dft", "in_general": "The crystal is relaxed with density functional theory in a plane-wave PAW code, using B3LYP, a hybrid functional that was fitted to molecules, with a fifth of exact exchange, with spin. DFT starts from a learned potential's guess (PET-MAD or PET-OMat) where that lies near the starting structure, and from the starting structure too where the guess goes far. A few collinear magnetic orders are tried wherever a moment survives, and the relaxation keeps the starting symmetry unless such an order lowers it. All this is at 0 K, for perfectly ordered crystals, without zero-point energy, spin–orbit coupling, a Hubbard U or long-range dispersion forces. Here r²SCAN relaxes each crystal first and searches its magnetic orders. B3LYP then relaxes it again on a coarser k-mesh, and its energy is corrected to the usual mesh by the change that r²SCAN shows between the two. In HSE06, where we tested it, that leaves an error of about 2 meV per atom in an insulator, and up to 20 in a metal. Where both functionals give a crystal no moments and a gap of over 0.15 eV, and r²SCAN shows that the coarser mesh displaces its structure, that is corrected in the same way."}, "notes": ["Its times may leave out other runs that it had begun."], "structure": {"relaxed_in": null, "starting_structure": "a measured one from the Crystallography Open Database", "before_relaxation": {"space_group": "Im-3m", "cell": {"a": 3.026}, "sites": [["V", "2a", 0, 0, 0]]}}, "notes_on_the_results": {"notes": ["The electrons did not reach self-consistency."]}, "run_times": {"this_calculation": ["r²SCAN single point, 5 runs: from 1 s (1 atom, 9×9×9 k-mesh, spin-polarised) to 11 s (2 atoms, 2,048 k-points, spin-polarised, light settings) on 4 vCPUs (AMD EPYC), summing to 23 s.", "r²SCAN relaxation, 5 runs (1 atom): from 7 s (19×19×19 k-mesh, spin-polarised, 3 steps) to 57 s (26×26×26 k-mesh, spin-polarised, 4 steps) on 4 vCPUs, summing to 98 s.", "B3LYP single point, 3 runs (1 atom, 15×15×15 k-mesh): from 51 s to 66 s (spin-polarised) on 16 vCPUs, summing to 2.9 min.", "B3LYP relaxation, with its SCF unconverged, 2 runs (1 atom, 15×15×15 k-mesh, spin-polarised): 5 to 32 s each on 16 vCPUs (AMD EPYC).", "Together these used 64 vCPU-minutes."]}}